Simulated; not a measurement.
{"formula": "Ba6Sr8Ni", "space_group": "R-3", "property": "electric field gradients and quadrupole couplings", "method": {"name": "r²SCAN", "program": "our DFT code", "known_error": "These runs use our DFT code's usual PAW data, as the ground state did."}, "notes": ["The gradients are for atoms at rest. Vzz is the tensor's principal value of largest size. A coupling is the size of eQVzz/h, for the isotope's tabulated quadrupole moment Q (Stone, IAEA, INDC(NDS)-0833, 2021). A site's number counts its element's sites in the structure's order.", "The gradients are those of the magnetic state, whose order, uneven filling of the orbitals or slight distortion can give a site a gradient or an asymmetry that the structure's symmetry forbids. Where it makes a site's atoms differ, the largest is given. An NQR line leaves out the hyperfine field of that order, which would split it.", "The remaining notes are on the crystal's structure and ground state.", "r²SCAN can give a metal moments that are too large, or that the real one lacks, and can choose the wrong order."], "caution": "Some of these results are doubtful; see the notes after them.", "structure": {"cell": {"a": 11.739, "c": 21.554}, "sites": [["Ba", "18f", 0.048, 0.2404, 0.416], ["Sr", "6c", 0, 0, 0.247], ["Sr", "18f", 0.0508, 0.2285, 0.9198], ["Ni", "3a", 0, 0, 0]], "relaxed_in": "r²SCAN", "starting_structure": "a guess, made by putting other elements into another crystal's structure, and relaxing or resizing it with learned potentials"}, "values": {"sites": {"Ba": {"Vzz_1e21_V_per_m2": 2.11, "asymmetry": 0.88, "isotope": "137Ba", "quadrupole_coupling_size_MHz": 12.0, "highest_NQR_line_MHz": 6.75}, "Sr1": {"Vzz_1e21_V_per_m2": 0.54, "asymmetry": 0.0, "isotope": "87Sr", "quadrupole_coupling_size_MHz": 3.98, "highest_NQR_line_MHz": 0.663}, "Sr2": {"Vzz_1e21_V_per_m2": -4.12, "asymmetry": 0.04, "isotope": "87Sr", "quadrupole_coupling_size_MHz": 30.4, "highest_NQR_line_MHz": 5.06}, "Ni": {"Vzz_1e21_V_per_m2": -0.55, "asymmetry": 0.0, "isotope": "61Ni", "quadrupole_coupling_size_MHz": 2.17, "highest_NQR_line_MHz": 1.09}}}, "ground_state": {"method": "r²SCAN", "program": "our DFT code", "energy_above_hull_meV_per_atom": null, "magnetic_order": "antiferromagnetic"}, "notes_on_the_results": {"notes": ["The gradient at Ni is less sure than the known error says. In our repeats of gradients over 0.3 × 10²¹ V/m² that passed our other checks, our DFT code's and VASP's sizes differed by over a quarter at 17 of 48 sites of Ni, against 4% of the sites of most other elements.", "At Sr1, Sr2 and Ni, a coarser mesh of k-points may change the gradient by up to a quarter, or by 0.04 × 10²¹ V/m² where it is small.", "Where the asymmetry is near 1, Vzz's sign and axis say little.", "The remaining notes are on the crystal's structure and ground state.", "We don't give the energy above the hull, which is in doubt."]}, "run_times": {"this_property": ["Our DFT code, r²SCAN single point with electric field gradients (30 atoms, 81 k-points, spin-polarised): 2.8 min on 16 vCPUs (Intel Xeon).", "Our DFT code, r²SCAN single point with electric field gradients on a coarser k-mesh as a check (30 atoms, 36 k-points, spin-polarised): 3.0 min on 16 vCPUs (Intel Xeon).", "Together these used 93 vCPU-minutes."]}}